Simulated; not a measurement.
{"formula": "CaAgTaS4", "space_group": "Cmcm", "property": "phonon spectrum", "method": {"name": "harmonic phonons by finite displacements in r²SCAN+rVV10", "program": "The DFT code for the forces and phonopy 4.13 for the interpolation, with our own scripts for the force constants and sums", "known_error": "In our tests of r²SCAN on insulators without moments, the highest optical frequency at Γ, without any longitudinal shift, was typically 1.3% from the measured one (91 crystals) and the entropy at 298 K 1.2% (62), with nine in ten within about 6 and 4%, but one soft polar mode was 30% too low."}, "notes": ["The force constants are from frozen waves at 6 distinct wavevectors, on a superlattice that is at least 13 Å across.", "The LO–TO splitting is from Born charges and ε∞ found by perturbation theory with r²SCAN.", "The optical frequencies at Γ are without the shift of the longitudinal modes.", "The sums over the modes are given whether or not the crystal survives to each temperature, and leave out anharmonicity and thermal expansion.", "An instability between the calculated wavevectors could be missed, as could a weak one to a uniform strain.", "The Debye temperature is that of a Debye spectrum with the same mean frequency, and can lie far from the usual one, which rests on the sound waves.", "The dispersion's lines are in the reciprocal axes of the conventional cell, and run from Γ up to the wave that doubles the primitive cell. A point with * is interpolated, which is least sure for the lowest branches, and can make a real mode imaginary. At ζ = 0 the longitudinal modes have their shift for that direction.", "Wavevectors q are in the reciprocal axes of the conventional cell. After ≡ comes the shortest equivalent one.", "The values leave out spin–orbit coupling.", "The remaining notes are on the crystal's structure and ground state.", "r²SCAN+rVV10 puts Cu's and Ag's filled d levels too high, so such a compound's gap is typically 0.6 to 1.1 eV too narrow, and can close."], "caution": "Some of these results are doubtful; see the notes after them.", "structure": {"cell": {"a": 7.614, "b": 11.289, "c": 8.081}, "sites": [["Ag", "4c", 0, 0.3631, 0.25], ["Ca", "4a", 0, 0, 0], ["Ta", "4c", 0, 0.6385, 0.25], ["S", "8f", 0, 0.2487, 0.521], ["S", "8g", 0.2473, 0.5191, 0.25]], "relaxed_in": "r²SCAN+rVV10", "starting_structure": "a calculated one from the Alexandria database"}, "values": {"has_imaginary_modes": null, "highest_frequency_cm-1": 471, "optical_frequencies_at_gamma_cm-1": [30, 31, 38, 38, 45, 60, 73, 84, 97, 100, 102, 108, 108, 114, 122, 139, 156, 159, 184, 185, 196, 198, 209, 219, 219, 233, 237, 239, 239, 245, 261, 382, 382, 408, 408, 421, 435, 455, 457], "highest_longitudinal_frequency_at_gamma_cm-1": 471, "frequencies_at_zone_boundary_cm-1": {"q = (1/2, 1/2, 0)": [6, 32, 37, 45, 46, 54, 55, 56, 60, 74, 75, 86, 94, 94, 99, 116, 118, 124, 143, 157, 172, 180, 182, 186, 201, 217, 218, 227, 229, 233, 239, 241, 249, 264, 391, 399, 402, 423, 425, 432, 459, 459], "q = (1, 0, 0) ≡ (0, 1, 0)": [14, 26, 34, 38, 38, 42, 56, 56, 57, 62, 84, 88, 91, 95, 101, 115, 121, 122, 144, 156, 162, 178, 184, 186, 201, 207, 218, 230, 236, 241, 241, 243, 245, 258, 382, 385, 416, 427, 428, 432, 457, 461], "q = (1, 0, 1/2) ≡ (0, 1, 1/2)": [29, 29, 36, 36, 47, 47, 54, 54, 79, 79, 90, 90, 98, 98, 105, 105, 141, 141, 141, 141, 147, 147, 180, 180, 214, 214, 219, 219, 226, 226, 248, 248, 257, 257, 383, 383, 417, 417, 442, 442, 455, 455], "q = (0, 0, 1/2)": [31, 31, 31, 31, 47, 47, 58, 58, 75, 75, 84, 84, 89, 89, 117, 117, 139, 139, 143, 143, 146, 146, 184, 184, 212, 212, 223, 223, 225, 225, 250, 250, 256, 256, 382, 382, 403, 403, 450, 450, 459, 459], "q = (1/2, 1/2, 1/2)": [39, 39, 44, 44, 55, 55, 60, 60, 78, 78, 83, 83, 93, 93, 119, 119, 130, 130, 144, 144, 148, 148, 183, 183, 208, 208, 224, 224, 233, 233, 244, 244, 252, 252, 394, 394, 403, 403, 443, 443, 456, 456]}, "dispersion_cm-1": {"(ζ, 0, 0)": {"ζ = 0": [0, 0, 0, 30, 31, 38, 43, 45, 60, 73, 84, 97, 100, 102, 108, 112, 114, 122, 139, 156, 160, 184, 185, 196, 198, 219, 219, 233, 236, 237, 239, 239, 245, 261, 382, 408, 408, 421, 431, 435, 455, 457], "ζ = 1/2*": [19, 28, 31, 38, 47, 54, 57, 60, 61, 62, 72, 90, 93, 98, 106, 115, 118, 124, 141, 159, 176, 176, 183, 187, 200, 212, 218, 227, 230, 235, 242, 245, 248, 259, 391, 396, 406, 426, 428, 431, 454, 458], "ζ = 1": [14, 26, 34, 38, 38, 42, 56, 56, 57, 62, 84, 88, 91, 95, 101, 115, 121, 122, 144, 156, 162, 178, 184, 186, 201, 207, 218, 230, 236, 241, 241, 243, 245, 258, 382, 385, 416, 427, 428, 432, 457, 461]}, "(0, ζ, 0)": {"ζ = 0": [0, 0, 0, 30, 31, 38, 38, 45, 60, 73, 84, 97, 100, 102, 108, 108, 114, 122, 139, 159, 170, 184, 185, 196, 203, 209, 219, 219, 233, 237, 239, 243, 245, 275, 382, 382, 408, 421, 423, 435, 455, 471], "ζ = 1/2*": [11, 19, 20, 35, 47, 50, 54, 59, 59, 70, 71, 81, 91, 95, 107, 110, 120, 122, 143, 160, 162, 181, 184, 197, 202, 208, 214, 221, 237, 239, 240, 244, 246, 266, 380, 385, 411, 424, 425, 435, 456, 466], "ζ = 1": [14, 26, 34, 38, 38, 42, 56, 56, 57, 62, 84, 88, 91, 95, 101, 115, 121, 122, 144, 156, 162, 178, 184, 186, 201, 207, 218, 230, 236, 241, 241, 243, 245, 258, 382, 385, 416, 427, 428, 432, 457, 461]}, "(0, 0, ζ)": {"ζ = 0": [0, 0, 0, 31, 31, 38, 38, 45, 60, 73, 84, 97, 100, 105, 108, 108, 114, 122, 145, 156, 159, 184, 185, 196, 198, 209, 219, 219, 235, 237, 239, 239, 256, 261, 382, 382, 408, 408, 435, 455, 457, 461], "ζ = 1/4*": [17, 20, 33, 33, 39, 44, 46, 57, 60, 68, 84, 92, 93, 100, 113, 117, 118, 126, 144, 152, 152, 172, 183, 185, 213, 214, 215, 216, 229, 235, 244, 245, 256, 259, 382, 382, 405, 406, 442, 454, 458, 461], "ζ = 1/2": [31, 31, 31, 31, 47, 47, 58, 58, 75, 75, 84, 84, 89, 89, 117, 117, 139, 139, 143, 143, 146, 146, 184, 184, 212, 212, 223, 223, 225, 225, 250, 250, 256, 256, 382, 382, 403, 403, 450, 450, 459, 459]}}, "density_of_states": {"bin_width_cm-1": 25, "percent_of_modes": [1, 11, 10, 10, 8, 6, 4, 6, 8, 12, 3, 0, 0, 0, 0, 5, 5, 5, 5]}, "mean_frequency_cm-1": 191, "mean_frequency_by_element_cm-1": {"Ag": 68, "Ca": 174, "Ta": 146, "S": 237}, "debye_temperature_of_the_mean_frequency_K": 366, "widest_gap_cm-1": 105, "branch_groups": [{"branches": 34, "range_cm-1": [0, 275], "kinetic_energy_percent": {"S": 50, "Ag": 18, "Ca": 18, "Ta": 14}}, {"branches": 8, "range_cm-1": [380, 471], "kinetic_energy_percent": {"S": 86, "Ta": 14}}], "zero_point_energy_meV_per_atom": 35.5, "vibrational_free_energy_meV_per_atom": {"50 K": 34, "100 K": 29, "200 K": 7, "298 K": -25, "600 K": -164, "1000 K": -407}, "vibrational_entropy_J_per_K_mol_atoms": {"50 K": 6.2, "100 K": 14.3, "200 K": 26.7, "298 K": 35.4, "600 K": 51.9, "1000 K": 64.4}, "isochoric_heat_capacity_J_per_K_mol_atoms": {"50 K": 8.5, "100 K": 14.9, "200 K": 20.6, "298 K": 22.7, "600 K": 24.3, "1000 K": 24.7}, "isochoric_specific_heat_at_298_K_J_per_g_K": 0.347, "mean_on_site_force_constant_N_per_m": {"Ag": 45, "Ca": 83, "Ta": 424, "S": 139}, "rms_displacement_along_one_axis_at_298_K_Å": null, "rms_displacement_along_one_axis_at_0_K_Å": null, "rms_displacement_by_axis_at_298_K_Å": null}, "ground_state": {"method": "r²SCAN+rVV10", "program": "dft", "energy_above_hull_meV_per_atom": 78, "magnetic_order": "none"}, "notes_on_the_results": {"notes": ["The mode of 6 cm⁻¹ at q = (1/2, 1/2, 0) is within the calculation's noise of zero, and so might be imaginary.", "The zone's boundary is listed only where a wave doubles the cell. The softest mode there has 67% of its kinetic energy on Ag and 22% on S. Ag moves furthest.", "A mode at Γ or on the zone's boundary is too soft, beside the calculation's noise, to be sure of its frequency or that it's real, so the displacements are unsettled and may be far off, and the sums at 50 to 200 K are less sure than the rest."]}, "run_times": {"this_property": ["r²SCAN+rVV10 single point (14 atoms, 64 k-points): 14 s on 4 vCPUs (Intel Xeon).", "r²SCAN+rVV10 single point, 63 runs: from 7 s (14 atoms, 64 k-points) to 87 s (28 atoms, 32 k-points) on 16 vCPUs, summing to 29 min.", "r²SCAN DFPT permittivity and Born charges with their ground state (14 atoms, 48 k-points, further k-points of its own for the field's response): 18 s on 16 vCPUs (Intel Xeon).", "phonopy, phonon spectrum and thermal properties from given force constants (14 atoms): 2 s on 4 vCPUs (AMD EPYC).", "phonopy, phonon density of states from given force constants (14 atoms): 1 s on 4 vCPUs (AMD EPYC).", "phonopy, phonon dispersion from given force constants (14 atoms): 1 s on 4 vCPUs (AMD EPYC).", "Together these used 7.8 vCPU-hours."]}}